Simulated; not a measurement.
{"material": "amorphous Hf₉₀Al₁₀ oxynitride with 50% N", "nominal_atomic_percent": {"Al": 3.91, "Hf": 35.16, "N": 30.47, "O": 30.47}, "how_its_cells_were_made": "The learned potential PET-MAD-S 1.6 cooled 6 melts of about 98 atoms (starting temperature 4300 to 4500 K) at 95 to 99 K/ps, with its pressure corrected to DFT's, to 45% of their starting temperature, and then to 300 K in a few ps. VASP, in r²SCAN+rVV10 without spin, then relaxed each glass's atoms and volume at 0 K. Springs kept the hot anions from pairing. So fast a quench leaves more disorder than a real glass has, and the composition may really crystallise or unmix.", "cell": "Number 5 of 6. One cell's values scatter about the glass's.", "atoms_in_the_cell": {"Al": 3, "Hf": 34, "N": 29, "O": 29}, "structure": {"method": "A learned potential's quench, last relaxed in r²SCAN+rVV10 by our DFT code.", "cubic_cell_side_angstrom": 10.727, "positions_angstrom": {"Al": [[3.1, 5.28, 2.74], [3.79, 5.53, 5.43], [3.61, 6.06, 10.61]], "Hf": [[8.57, 9.25, 2.53], [1.16, 7.1, 6.6], [10.58, 1.97, 8.56], [8.74, 9.79, 7.91], [6.31, 4.17, 5.89], [6.24, 6.75, 3.21], [2.78, 2.46, 1.38], [7.79, 3.09, 8.63], [8.57, 6.22, 1.01], [9.04, 6.55, 5.32], [8.79, 6.78, 8.44], [4.04, 9.01, 8.08], [0.37, 4.67, 10.12], [5.27, 1.16, 10.57], [0.92, 10.06, 6.67], [5.65, 4.04, 0.68], [0.34, 0.04, 1.25], [6.29, 8.43, 0.02], [8.39, 1.65, 5.68], [0.87, 7.98, 9.92], [3.13, 2.37, 5.04], [3.65, 9.54, 4.81], [2.54, 0.52, 9.49], [5.98, 1.27, 3.28], [3.2, 3.61, 8.47], [0.33, 4.19, 6.24], [6.91, 9.09, 5.42], [0.23, 1.01, 4.21], [8.25, 4.05, 3.41], [0.84, 7.89, 2.93], [5.3, 0.99, 6.9], [0.46, 3.75, 3.01], [5.87, 5.99, 8.45], [3.43, 9.13, 1.11]], "N": [[4.56, 4.94, 9.48], [1.14, 3.68, 8.44], [9.96, 0.16, 5.99], [10.17, 6.03, 7.09], [6.9, 2.69, 4.34], [7.5, 4.99, 7.73], [4.49, 7.45, 0.67], [6.77, 2.43, 6.97], [4.62, 0.19, 8.71], [8.03, 8.0, 6.82], [2.63, 8.64, 6.48], [6.56, 2.69, 10.17], [9.99, 4.88, 4.5], [2.15, 5.42, 6.16], [3.74, 2.35, 7.0], [1.15, 8.8, 1.03], [4.58, 0.8, 4.65], [4.96, 2.29, 1.71], [5.45, 10.09, 0.87], [7.3, 7.81, 1.67], [6.91, 5.05, 1.93], [7.27, 5.52, 4.62], [2.66, 9.15, 9.59], [1.12, 2.74, 5.05], [10.68, 8.75, 8.11], [9.44, 2.31, 3.85], [10.02, 6.49, 10.16], [1.05, 1.65, 2.39], [3.44, 2.35, 10.05]], "O": [[5.06, 5.85, 6.61], [1.5, 5.98, 2.77], [8.02, 7.96, 4.15], [9.59, 4.56, 1.81], [7.39, 10.49, 3.76], [7.27, 6.33, 10.03], [0.21, 7.72, 4.97], [7.34, 10.72, 6.55], [8.77, 1.02, 8.62], [3.74, 4.83, 1.19], [5.1, 9.61, 6.39], [2.81, 8.82, 3.11], [0.59, 0.97, 10.19], [4.21, 6.13, 3.78], [5.47, 7.92, 8.79], [1.28, 3.84, 0.92], [2.02, 0.13, 5.06], [1.98, 6.23, 9.89], [4.47, 3.93, 5.04], [9.52, 2.89, 6.93], [10.56, 9.85, 3.19], [1.44, 0.82, 7.81], [2.81, 0.4, 0.85], [2.69, 3.61, 3.19], [8.01, 8.83, 9.47], [9.75, 7.43, 2.25], [9.14, 10.44, 1.06], [5.38, 8.41, 4.2], [9.57, 3.41, 9.7]]}}, "density": {"method": "The volume that VASP's r²SCAN+rVV10 gave after the learned potential's quench.", "known_error": "It was 4% from the measured density (root mean square) in 45 oxide glasses and dense films.", "g_per_cm3": 9.44}, "thermal_conductivity": {"method": "Calculated by the harmonic theory of Allen and Feldman, in r²SCAN+rVV10 without spin, by our plane-wave PAW DFT code. That relaxed the cell's atoms again at its volume, to 0.003 eV/Å, and found its force constants by perturbation theory, at 500 eV and Γ. They were interpolated to 4×4×4 wavevectors, with the long-ranged forces of the Born charges. A mode's diffusivity sums its couplings to the others by the heat flux, and we gave that sum's delta function a Gaussian's standard deviation of 1.2 meV, which is four spacings of the lower half of the modes. The modes have Bose–Einstein statistics, and the structure is frozen at every temperature. Anharmonicity, the long free paths of sound waves, any electrons' heat and a film's interfaces are left out.", "known_error": "It usually reads low, and it failed its check on films. For about 55 bulk oxide glasses at room temperature, it gave a median 0.8 of the measured value, and 0.65 to 1.1 for eight in ten. About a quarter of those were measured as diffusivities, which we multiplied by our own heat capacities. For 19 oxide and nitride films the median was 0.8 too, but that range was 0.5 to 1.6, and it predicted the changes between one laboratory's films no better than assuming none. In–Zn and In–Ga–Zn oxides read 0.45 to 0.75, and no oxide of Hf or Zr could be checked. Other temperatures are nearly unchecked, and the cold values can be much lower still, as Si₃N₄'s was at 100 K.", "at_300_k_w_per_m_k": 0.781, "along_x_y_and_z_at_300_k_w_per_m_k": [0.819, 0.791, 0.734], "by_temperature_w_per_m_k": {"100 K": 0.389, "150 K": 0.525, "200 K": 0.635, "250 K": 0.719, "300 K": 0.781, "400 K": 0.862, "500 K": 0.908, "600 K": 0.936}}, "dielectric_response": {"method": "Perturbation theory in r²SCAN+rVV10 by our DFT code, on a shifted 2×2×2 mesh, with the ions' part from the harmonic modes at Γ. One soft mode can dominate that part in a cell.", "known_error": "These weren't themselves checked against measurements. In 356 oxide cells both constants were a median 2% above those of a method in VASP, whose static constant erred by about 25% against measured oxides. That one was 1.6 to 1.8 times too high for five of nine films with much La or Zr, and only 0.4 to 0.6 of the four highest measured constants, those of Nb₂O₅, SrTa₂O₆, LaLuO₃ and a bismuth borate.", "electronic_dielectric_constant": 5.77, "static_dielectric_constant": 21.5, "mean_born_charges_e": {"Al": 2.98, "Hf": 4.8, "N": -3.28, "O": -2.65}}, "run_times": ["r²SCAN+rVV10 relaxation, perturbation theory with a field and Allen–Feldman sums in our DFT code (95 atoms): 829 s on 16 vCPUs (AMD EPYC)."]}